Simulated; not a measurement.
{"formula": "Li3In2(PO4)3", "space_group": "P2_1/c", "property": "spin–orbit splittings at the band edges", "method": {"name": "r²SCAN with spin–orbit coupling", "program": "dft", "known_error": "In our tests on 11 semiconductors with no atom heavier than tellurium, r²SCAN's split-off energies were typically 5% under the measured ones (in Carrier and Wei, arXiv:cond-mat/0403409), while its gaps are usually too narrow, and its spin splittings have had only one test against measurement (Sakano et al., arXiv:1205.3005)."}, "notes": ["The bands, and so the gap, were made self-consistent with spin–orbit coupling, with no atom moved.", "The crystal has an inversion, which with time reversal keeps every level twofold, so no band's spins are split.", "Coordinates of k are in the reciprocal axes of the conventional cell.", "The remaining notes are on the crystal's structure and ground state.", "The gap in r²SCAN is typically 20 to 30% too narrow, by our tests."], "values": {"r²SCAN_gap_without_the_coupling_eV": 4.68, "r²SCAN_gap_with_the_coupling_eV": 4.68, "valence_top_at": "zone-boundary point k = (0.5, 0.5, 0)", "conduction_bottom_at": "Γ", "valence_spin_splitting_meV": 0, "valence_spin_splitting_coefficient_α_eV_Å": 0, "conduction_spin_splitting_meV": 0, "conduction_spin_splitting_coefficient_α_eV_Å": 0}, "structure": {"cell": {"a": 8.57, "b": 8.913, "c": 14.941, "beta": 124.9}, "sites": [["Li", "4e", 0.0016, 0.2172, 0.18], ["Li", "4e", 0.2846, 0.0112, 0.8489], ["Li", "4e", 0.3989, 0.0846, 0.3152], ["In", "4e", 0.1371, 0.037, 0.3966], ["In", "4e", 0.3392, 0.0308, 0.1021], ["P", "4e", 0.0369, 0.609, 0.6537], ["P", "4e", 0.268, 0.1218, 0.6579], ["P", "4e", 0.4455, 0.7475, 0.4911], ["O", "4e", 0.0183, 0.7373, 0.194], ["O", "4e", 0.1342, 0.0047, 0.2499], ["O", "4e", 0.1364, 0.0773, 0.6952], ["O", "4e", 0.1437, 0.6163, 0.6005], ["O", "4e", 0.1611, 0.1012, 0.5358], ["O", "4e", 0.1668, 0.045, 0.9273], ["O", "4e", 0.2434, 0.6889, 0.9393], ["O", "4e", 0.3014, 0.208, 0.1835], ["O", "4e", 0.4062, 0.1281, 0.448], ["O", "4e", 0.4511, 0.0292, 0.7213], ["O", "4e", 0.4517, 0.6705, 0.4013], ["O", "4e", 0.4915, 0.6356, 0.582]], "relaxed_in": "r²SCAN", "starting_structure": "a calculated one from the Materials Project"}, "ground_state": {"method": "r²SCAN", "program": "dft", "energy_above_hull_meV_per_atom": 7, "magnetic_order": "none"}, "notes_on_the_results": {"notes": ["Without the coupling, neither edge is a threefold level that lies clear of the other bands, so no split-off energy is given."]}, "run_times": {"this_property": ["r²SCAN+SOC single point with band energies (80 atoms, 12 k-points, with a search for the band edges over many further k-points): 2.4 min on 16 vCPUs (Intel Xeon)."]}}